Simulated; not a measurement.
{"formula": "ScHfRu2", "space_group": "Fm-3m", "property": "relaxed structure and formation energy", "method": {"name": "r²SCAN", "program": "dft", "known_error": "On alloys and other crystals with few anions or none in our tests, it missed measured formation enthalpies by 0.05 eV per atom and volumes by 1.5% on average. Its competing phases and elements may have used one too. Put on one zero, their energies agreed within 0.13 meV per atom in nine of ten, but about one magnetic run in fifty ended in another state."}, "notes": ["A learned potential took the relaxation's first steps, and DFT finished it. No distortion of lower symmetry was looked for, except any that an order of spins or orbitals brings, so the crystal may be unstable against one.", "The values with spin–orbit coupling rest on a further run, with no atom moved. All the others leave it out.", "The hull is built from a list of measured and predicted phases of these elements, in the same method. Most of those were relaxed by a learned potential and then loosely by DFT, which in a few left the potential's cell as it was.", "In our tests the cohesive energies of 22 transition metals missed by 0.4 eV per atom on average, and a compound carries its elements' errors in proportion.", "The states at the Fermi level are averaged over about 0.1 eV.", "The formation energy is relative to hcp Sc (ferromagnetic in r²SCAN, unlike the real metal; the moments lower that metal by about 40 meV per Sc atom), hcp Hf and hcp Ru.", "Our list of phases has no other structure of this formula, so none was compared.", "The relaxed crystal is itself among the listed phases, one from the Materials Project."], "structure": {"cell": {"a": 6.415}, "sites": [["Sc", "4a", 0, 0, 0], ["Hf", "4b", 0.5, 0.5, 0.5], ["Ru", "8c", 0.25, 0.25, 0.25]], "relaxed_in": "r²SCAN", "before_relaxation": {"source": "a calculated one from the Materials Project", "space_group": "Fm-3m", "cell": {"a": 6.414}, "sites": [["Sc", "4a", 0, 0, 0], ["Hf", "4b", 0.5, 0.5, 0.5], ["Ru", "8c", 0.25, 0.25, 0.25]]}}, "values": {"formation_energy_eV_per_atom": -0.764, "energy_above_hull_meV_per_atom": 0, "cohesive_energy_eV_per_atom": 6.51, "band_gap_eV": 0.0, "states_at_fermi_level_per_eV_per_atom": 0.43, "unenhanced_sommerfeld_coefficient_mJ_per_K2_per_mol_of_atoms": 1.01, "density_g_per_cm3": 10.71, "volume_Å3_per_atom": 16.5, "magnetic_order": "none", "formation_energy_with_spin_orbit_eV_per_atom": -0.766, "band_gap_with_spin_orbit_eV": 0.0, "states_at_fermi_level_with_spin_orbit_per_eV_per_atom": 0.44, "dimensions_of_bonding": 3, "is_polar": false, "nearest_neighbours_Å": {"Hf–Ru": 2.78, "Sc–Ru": 2.78}, "neighbours": {"Sc": "8 Ru at 2.78 Å and 6 Hf at 3.21 Å", "Hf": "8 Ru at 2.78 Å and 6 Sc at 3.21 Å", "Ru": "4 Sc at 2.78 Å, 4 Hf at 2.78 Å and 6 Ru at 3.21 Å"}, "lowest_mixture_of_other_formulas": [{"formula": "Sc2HfRu3", "space_group": "P-3m1", "share_of_atoms": 0.5, "formation_energy_eV_per_atom": -0.697, "structure_is_from": "Alexandria"}, {"formula": "ScHf2Ru3", "space_group": "P-3m1", "share_of_atoms": 0.5, "formation_energy_eV_per_atom": -0.817, "structure_is_by_analogy": true}], "energy_above_that_mixture_meV_per_atom": -7}, "notes_on_the_results": {"notes": ["No lower state came from starting with parallel spins."]}, "run_times": {"relaxation_and_ground_state": ["The learned potential PET-MAD, first guess at the structure, which DFT may not use (4 atoms): 11 s on 4 vCPUs (AMD EPYC).", "r²SCAN single point, 4 runs (4 atoms): from 3 s (8×8×8 k-mesh, light settings) to 5 s (8×8×8 k-mesh, spin-polarised, light settings) on 4 vCPUs (Intel Xeon 6975P-C), summing to 16 s.", "r²SCAN relaxation, 2 runs (4 atoms): 6 s (8×8×8 k-mesh, 5 steps) and 7 s (15×15×15 k-mesh, 4 steps) on 4 vCPUs.", "r²SCAN single point with band energies (4 atoms, 9×9×9 k-mesh, bands at 132 k-points): 6 s on 4 vCPUs (Intel Xeon 6975P-C).", "r²SCAN single point with density of states (4 atoms, 13×13×13 k-mesh): 6 s on 4 vCPUs (Intel Xeon 6975P-C).", "r²SCAN+SOC single point with density of states (4 atoms, 13×13×13 k-mesh): 32 s on 4 vCPUs (Intel Xeon Platinum 8375C).", "Together these used 5.6 vCPU-minutes."]}}